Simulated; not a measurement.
{"formula": "WO3", "space_group": "P2_1/c", "property": "point defect", "of": {"defect": "S on O's site", "site": ["O", "4e", 0.2482, 0.1849, 0.4941]}, "method": {"name": "r²SCAN supercell at one k-point, searched from several starting structures in PBEsol, corrected for its size, and set against HSE06's band edges, with the energies of the states that are stable or nearly so from a larger supercell of 160 atoms", "program": "VASP 6.6.1, with our DFT code for the band edges and the permittivity, and pydefect 0.10.1 for the correction", "known_error": "This sort of defect wasn't checked systematically, but donors' levels deeper than 0.1 eV were 0.4 eV from measured ones on average, and anion vacancies' 0.6 eV; formation energies were 0.5 eV off for Schottky and Frenkel pairs, nearly all in halides, and a like calculation of neutral oxygen vacancies was 0.8 eV off; those tests had no larger supercell."}, "notes": ["The remaining notes are on the crystal's structure and ground state.", "The gap in r²SCAN is typically 20 to 30% too narrow, by our tests."], "caution": "Some of these results are doubtful; see the notes after them.", "structure": {"cell": {"a": 5.285, "b": 5.193, "c": 7.742, "beta": 91.37}, "sites": [["W", "4e", 0.2458, 0.2351, 0.2139], ["O", "4e", 0.0395, 0.5372, 0.2827], ["O", "4e", 0.2482, 0.1849, 0.4941], ["O", "4e", 0.4687, 0.5315, 0.7173]], "relaxed_in": "r²SCAN", "starting_structure": "a calculated one from the Materials Project"}, "values": {"host_band_gap_eV": 3.09, "stable_charges": [4, 0], "further_charges_may_be_stable": true, "transition_levels": [{"charges": "+4/0", "above_valence_band_eV": 2.14, "below_conduction_band_eV": 0.95}], "formation_energy_with_fermi_level_at_valence_band_top_eV": {"+4": -6.84, "+3": -4.34, "+2": -2.55, "+1": -0.23, "0": 1.71}, "formation_energy_with_fermi_level_in_mid_gap_eV": null, "growth_for_these_energies": {"favours_the_defect": "most", "chemical_potentials_from_elements_at_0_K_eV": {"S": 0.0, "O": -2.18}, "in_equilibrium_with": ["elemental S", "solid WS₂ from the Materials Project"]}, "capture_of_a_carrier": {"charge_before": 0, "captures": "hole", "zero_phonon_line_eV": 1.94, "relaxation_energy_eV": 0.95, "mean_phonon_energy_meV": 60, "huang_rhys_factor": 15.8, "classical_barrier_to_nonradiative_capture_eV": 0.26, "emission_peak_if_radiative_eV": 0.99, "emission_width_at_300_K_eV": 0.62}}, "ground_state": {"method": "r²SCAN", "program": "our DFT code", "energy_above_hull_meV_per_atom": 0, "magnetic_order": "none"}, "notes_on_the_results": {"notes": ["Charges from +4 to −2 were calculated, in a supercell of 64 atoms whose images lie 10.4 Å apart. There, at one mean-value k-point, away from Γ, VASP relaxed 113 defect structures with PBEsol, and then, with r²SCAN, the best at each charge that the defect held. A relaxation stops, often at its first step in the second functional, once it is predicted to gain under 4 meV more in the first or 8 meV in the second, and that gain is counted. One that runs out of steps may have up to 50 meV left. The size correction (after Kumagai and Oba) uses a static permittivity of 10 to 60 by axis. Each of three sites of O had its own search through the charges. The numbers here are for the site O2, on which the defect costs least in r²SCAN, to within 0.1 eV, in mid-gap.", "Aligned by the mean electrostatic potential, HSE06's valence-band top lies 0.68 eV below r²SCAN's, and its conduction-band bottom 0.28 eV above r²SCAN's, whose gap is 2.12 eV with the supercell's settings. These values leave out spin–orbit coupling, which narrows the ground state's gap by 0.02 eV. Unless it is said below, a deep level stays put while those edges move, so its depth changes by that edge's shift.", "With r²SCAN, VASP also relaxed the states that are stable or nearly so in a larger supercell, of 160 atoms whose images lie 13.9 Å apart, and corrected them likewise. That changed their energies by +0.61 eV at +4, +0.88 eV at +3, +0.63 eV at +2, +0.23 eV at +1 and +0.04 eV at 0. The results include those changes, while the structures, the relaxation that follows a capture and any other state's energy are the first cell's. Counting from the valence-band top, the first cell alone gave (+4/+2) at 2.14 eV; (+2/0) at 2.43 eV. A still larger cell might move the formation energy by up to as much again, either way.", "The level (+4/0) takes more than one electron at once (negative U), and there the charge +3 lies 0.36 eV higher, +2 lies 0.01 eV higher and +1 lies 0.20 eV higher.", "At a charge of 0, it has 2 W at 2.17 to 2.54 Å, where O had 2 W at 1.75 to 2.18 Å, and lies 0.7 Å off the site. At a charge of +4, it has 2 O at 1.61 to 1.64 Å, where O had 1 W at 1.75 Å, and lies 1.7 Å off the site.", "At a charge of +2 it or the atoms near it can rearrange, but the best such structure that was found misses being stable by 0.01 eV where it comes nearest: it has 1 O at 1.67 Å, where O had 1 W at 1.75 Å, and lies 1.0 Å off the site, and one O atom has moved 0.8 Å towards the defect's site.", "At a charge of 0 the defect can capture a hole from the valence-band top, which frees 1.94 eV. The atoms then move, by 3.5 amu^½ Å in mass-weighted distance, and give 0.95 eV to phonons, so the emission peaks at 0.99 eV. Of that relaxation, 0.35 eV is the correction for the cell's size, mostly for the ions' polarisation beyond it. The motion and its forces are only those within the cell. By the forces that set off that motion, the phonons' mean energy is 60 meV, and so the Huang–Rhys factor is 16. That makes the band 0.56 eV wide at half its height in the cold, and 0.62 eV at 300 K. The two states' parabolas cross 0.26 eV up, which is the classical barrier to capture without light. Any error in HSE06's gap passes into these energies. This capture is at the level (+1/0), 1.94 eV above the valence-band top and 1.15 eV below the conduction-band bottom. That isn't among the levels above, since the state at a charge of +1 misses being stable by 0.20 eV where it comes nearest. In that state, with one unpaired electron and 66% of the atoms' spin on one S, it has 2 W at 2.39 to 2.58 Å and 6 O at 2.74 to 2.82 Å, where O had 2 W at 1.75 to 2.18 Å and 4 O at 2.71 to 2.78 Å, and lies 0.7 Å off the site. Stiff modes rule the phonons' mean energy, so the Huang–Rhys factor is a lower bound. The hole is taken from its band's edge, though by this method it first traps itself in this crystal, by 0.39 eV, which would lower the zero-phonon line by as much. In our tests in GaN, this method's emission peaks were 0.15 to 0.9 eV too low.", "At a charge of +4 at least one starting structure didn't settle, or rearranged the whole cell, and is left out.", "The levels on the other sites are only for information, and are from r²SCAN's energies in the first supercell, counted from HSE06's valence-band top. On O1 it costs 0.27 eV more in mid-gap, and has (+4/+2) at 2.20 eV; (+2/0) at 2.25 eV. On O3 it costs 1.45 eV more in mid-gap, and has (+3/+2) at 1.92 eV; (+2/0) at 2.16 eV, though that isn't settled. On O3 the levels aren't settled, since at a charge of +4 the whole cell rearranged. Started from the same rearrangement, the perfect supercell gains nothing that matters in PBEsol, so the rearrangement is the defect's own, and reaches too far for this cell. So a lower state on another site may have been missed.", "These numbers aren't settled, and are only for information. In mid-gap the formation energy came out at −0.67 eV.", "O₂ is taken as no richer than at 1000 K and 1 bar, and all else is at 0 K. With the Fermi level less than 1.71 eV above the valence-band top its energy is below zero, so it would form until it had pushed the Fermi level back.", "No charge more positive than +4 was calculated, though it may reach one, so a level may be missing, and the formation energy too high. An electron that might trap itself beside it wasn't sought. At a charge of +3 and +2 the larger supercell changed the energy by far more than is usual, so the two cells may have relaxed to different structures, and the energies and levels there are less sure. Only the nearest neighbours are listed, so longer bonds may be left out. An element's sites are numbered in the order in which the structure lists them. In such a compound of W, HSE06's gap may be too wide as well as too narrow, and the levels' depths err with it. The edges' error also passes into the formation energies of charged states, and of those with a shallow or localised carrier."]}, "run_times": {"this_property": ["Our DFT code, r²SCAN single point (16 atoms, 48 k-points): 5 s on 4 vCPUs (AMD EPYC).", "Our DFT code, HSE06 single point with band energies (16 atoms, 48 k-points, bands at 4 k-points): 72 s on 16 vCPUs (Intel Xeon).", "Our DFT code, r²SCAN single point with band energies (16 atoms, 96 k-points, bands at 4 k-points): 7 s on 4 vCPUs (AMD EPYC).", "Our DFT code, r²SCAN DFPT Γ-point phonons, permittivity and Born charges with their ground state (16 atoms, 72 k-points, further k-points of its own for the field's response): 84 s on 16 vCPUs (Intel Xeon).", "pydefect, finite-size charge corrections, 134 runs: 1 to 3 s each on 4 vCPUs, summing to 4.6 min.", "Its runs, timed or not, include those on the perfect crystal, and any on an element, but not those behind its hull of competing phases."]}}